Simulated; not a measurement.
{"formula": "PdCu2Zn", "space_group": "I-4m2", "property": "optical response and colour of a metal", "method": {"name": "r²SCAN", "program": "dft", "known_error": "In our tests on 21 metals, its reflectance near 633 nm missed the measured one by 4 percentage points in the median, but by 19 to 28 in copper, TiN and AuAl₂, and in an earlier test by 38 in VN."}, "notes": ["The spectrum is that of independent particles, without local fields or spin–orbit coupling. The free electrons' damping isn't calculated, but taken as 0.1 eV. The transitions between bands are smeared by 0.1 eV, and their lifetimes, which would smooth peaks and dips, are left out.", "A reflectance is a flat surface's at normal incidence, and the colour is that of its mirror reflection in daylight. They and ε are means over polarisations. The film is free-standing and has that mean ε, and the sunlight is AM1.5G. The sphere is far smaller than the wavelength, and a value for a range is a mean over photon energy.", "r²SCAN puts the filled d bands of Cu too high, so any transitions from them begin too low, in a true metal by some tenths of an eV.", "The lowest plasmon is taken as the first energy at which ε₁ rises through zero with an ε₂ under 2, or under 5 if that zero is sharp. The strongest peak of energy loss can lie far higher. Over 8 eV ε₁ often grazes zero, so the plasmon can be many eV wide, and another zero could have counted. Its energy hasn't been tested against measurement."], "values": {"unscreened_plasma_energy_of_free_electrons_eV": 7.64, "least_unscreened_plasma_energy_over_polarisations_eV": 6.92, "polarisation_of_plasmon_and_onset": "along c", "lowest_plasmon_eV": 10.23, "interband_onset_eV": null, "reflectance_percent": {"450 nm": 57, "550 nm": 63, "633 nm": 70, "650 nm": 70}, "permittivity_at_633_nm": {"ε1": -11, "ε2": 13}, "interband_ε2": {"0.5 eV": 34, "0.75 eV": 18, "1 eV": 18, "1.25 eV": 14, "1.5 eV": 13, "2 eV": 12, "3 eV": 7.9, "5 eV": 6.0}, "plasmonic_quality_−ε1/ε2_at_633_nm": 0.87, "colour_CIELAB": {"L*": 84, "a*": 2, "b*": 6, "C*": 7}, "sunlight_absorbed_by_an_opaque_piece_percent": 27, "daylight_through_a_10_nm_film_percent": 33, "width_of_hyperbolic_range_eV": 0.0, "absorption_of_a_small_sphere_in_water_um2_per_um3": {"400 to 700 nm": 24, "700 to 1350 nm": 3.7}, "mean_interband_ε2_from_800_to_2500_nm": 17}, "structure": {"cell": {"a": 3.75, "c": 7.276}, "sites": [["Pd", "2a", 0, 0, 0], ["Cu", "2b", 0, 0, 0.5], ["Cu", "2c", 0, 0.5, 0.25], ["Zn", "2d", 0, 0.5, 0.75]], "relaxed_in": "r²SCAN", "starting_structure": "a calculated one from the Alexandria database"}, "ground_state": {"method": "r²SCAN", "program": "dft", "energy_above_hull_meV_per_atom": 49, "magnetic_order": "none"}, "notes_on_the_results": {"notes": ["The free electrons' plasma energy is 7.64 eV (6.9 across c and 8.9 along c). The plasmon is given for light polarised along c, where the crystal conducts best. That polarisation's ε₁ first rises through zero at 8.01 eV, but with an ε₂ of 3.0 that is too damped to count as a plasmon. With such a loss a zero counts only if its width is under a fifth of its energy, and this one's width is 5.01 eV. The lowest zero that is sharp, or has little loss, is the plasmon at 10.23 eV.", "For light polarised along c, the ε₂ of the transitions between bands is already over 1 at 0.3 eV, the lowest energy that is looked at, so no onset is given. A clear window, in which it stays under 1 just above the plasmon, is looked for only where the plasmon lies under 5 eV.", "At 633 nm, depending on the polarisation, it reflects 67% across c and 74% along c, a contrast of 7 points.", "The absorption of a small sphere of it in water has no strong, clear peak between 0.5 and 5 eV, but rises to 80 μm² per μm³ by 5 eV. The sphere's plasmon needs ε₁ near −3.5 and a small ε₂.", "From 7.93 eV to 8 eV, the highest that is looked at, ε₁ is negative for one polarisation and positive for another. But to count as hyperbolic it has to be larger in size than ε₂ in both, and no such range is 0.05 eV wide. Within that stretch it comes nearest at 7.99 eV, where ε is 0.04 + 3.2i across c and −0.03 + 2.9i along c.", "The remaining notes are on the crystal's structure and ground state.", "Another structure of this formula, one built by analogy in space group P4/mmm, lies 25 meV per atom below the crystal."]}, "run_times": {"this_property": ["r²SCAN single point with independent-particle optics (4 atoms, 1,152 k-points, 288-point k-mesh for the optics, 57 bands, k·p interpolation between the k-points): 52 s on 4 vCPUs (Intel Xeon)."]}}